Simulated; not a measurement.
{"material": "perovskite SrTiO₃ with 4 Ba for Sr in 8 formula units, with its cations in a quasi-random order, as a (110) film at 0% biaxial strain", "wanted": "its permittivity, soft modes and gap, as a capacitor's dielectric", "series": ["perovskite SrTiO₃ with 4 Ba for Sr in 8 formula units, with its cations in a quasi-random order, as a (hkl) film at 0% biaxial strain: the film's plane changes", "perovskite SrTiO₃ with 4 Ba for Sr in 8 formula units, with its cations in a quasi-random order, as a (110) film under biaxial strain: the strain changes", "perovskite SrTiO₃ with n times 1 Ba for Sr, with its cations in a quasi-random order, as a (110) film at 0% biaxial strain: the share changes", "perovskite SrTiO₃ with 4 M for Sr in 8 formula units, with its cations in a quasi-random order, as a (110) film at 0% biaxial strain: M changes"], "method": "Plane-wave PAW DFT in VASP 6.6.1 (a patched build, r10), at 0 K and without spin, in a neutral periodic cell, Sr₄Ba₄Ti₈O₂₄. It has a cutoff of 600 eV, mostly the GW potentials, a correction for Pulay stress, and 8 k-points, moved a quarter of a step off Γ. Its cations' order is the one in that cell whose pair correlations are nearest to a random alloy's. The learned potential PET-MAD searched for distortions from 33 shaken starts, and PBEsol relaxed its lowest 3 minima and went on from the lowest. As the cell repeats, its added Ba atoms form an endless network of sites under 4 Å apart. Each functional relaxed the atoms and the lattice itself, and went on downhill wherever a vibration at Γ was unstable, alone or with a strain, whose stiffness was taken from the learned potential. So only distortions with this cell's period were tried. The film is a bulk cell with no surfaces, which can stretch and shear out of its plane. Its strain is counted from the stress-free cell's lattice in the same functional, made cubic at its own volume, and is positive in tension. Force constants are by central differences: along all 117 directions in PBEsol, and along the soft and polar ones (19 in r²SCAN+rVV10 and 15 in the LDA) in the others, with PBEsol's between the rest. Optical permittivities and Born charges are by perturbation theory, which VASP doesn't have for meta-GGAs. So each permittivity that is labelled r²SCAN+rVV10 has that functional's structure and forces, but PBEsol's optical part and Born charges on that structure. For fields of 1 MV/cm, the atoms are relaxed at fixed strain under the field's forces on their zero-field Born charges, with the symmetry that the field leaves. Gaps are on a finer mesh through Γ. A hybrid's is for the r²SCAN+rVV10 structure, as PBEsol's gap there plus the hybrid's change from it on a coarse mesh. The dielectric-dependent hybrid is PBE0 with its share of exact exchange set to 1 over PBEsol's mean optical permittivity there.", "definitions": "Permittivities are relative and at fixed strain, for one domain with classical ions at 0 K, and have no part from moving walls, hopping defects or carriers. a, b and c are the conventional axes of the ideal perovskite structure, as this cell deforms them. Where it shears them, values along a, b and c are along the three perpendicular directions that lie nearest to them. A mean is a third of the trace. A numerical range is for every force constant being 0.1 eV/Å² stiffer or softer, and a permittivity is given as over a value where a direction that carries a dipole is too flat to resolve. The permittivity between two fields is the change in electric displacement over the change in field, each applied to the relaxed cell. An axis's soft mode is the lowest transverse vibration that gives at least a tenth of the ions' permittivity along it, or else the one that gives most. Where several give about a tenth, a slight change in the forces can change which that is. Even with no strain, a film's plane can split equal vibrations, and so their share. A negative frequency is an imaginary one. A polar distortion is one that allows a polarisation which the ions on their ideal sites wouldn't, and may be only a dopant's off-centring. Shifts are from the nearest ideal sites, less the anions' mean shift. Their polarisation has no part from the electrons, and includes that of the atoms that move around a dopant or vacancy, which isn't ferroelectricity. Space groups hold within 0.012 Å, and coordinations are Hoppe's effective ones. A cell's framework is the bonds of the cations on Ti's sites, up to 1.3 times each one's mean length. The cell counts as its phase while it keeps most of the ideal framework's bonds, gains few others, and keeps roughly its shape, so it may be tilted, distorted, or rebuilt around a dopant.", "known_errors": ["Against measurements, where the first method is judged by marks that were set beforehand. In these checks alone, a cell with any polar distortion counts as having a 1/ε of 0, since none of the measured crystals is ferroelectric.", "1/ε of titanates and KTaO₃ at room temperature, in r²SCAN+rVV10, PBEsol and the LDA: 5 values are off by a mean 46%, 61% and 32%, or with signs −43%, −61% and −12% (mark 20%). That misses. Scored again afterwards, with each polar cell's own permittivity: 5 values are off by a mean 36%, 42% and 32%, or with signs −33%, −41% and −12%.", "1/ε of rutile, titanates and BaZrO₃ under 50 K, in r²SCAN+rVV10, PBEsol and the LDA: 6 values are off by a mean 32%, 49% and 31%, or with signs −27%, −49% and −2.7% (mark 20%). That misses.", "1/ε between undoped oxides or their axes, in r²SCAN+rVV10, PBEsol and the LDA: 20 changes are off by 23%, 24% and 26% of their mean size (mark 50%); the sign is right in 20, 20 and 20 of 20 (mark 80%). That passes. Scored again afterwards, with each polar cell's own permittivity: 20 changes are off by 24%, 26% and 26% of their mean size; the sign is right in 20, 19 and 20 of 20.", "1/ε with doping or alloying, in rutile, perovskites and MgO, where Al in rutile has only a sign, in r²SCAN+rVV10, PBEsol and the LDA: 7 changes are off by 132%, 122% and 136% of their mean size (mark 50%); the sign is right in 8, 5 and 7 of 10 (mark 80%). That misses. Scored again afterwards, with each polar cell's own permittivity: 7 changes are off by 62%, 72% and 63% of their mean size; the sign is right in 8, 6 and 7 of 10.", "Whether a crystal, alloy or strained film is ferroelectric when cold, in r²SCAN+rVV10, PBEsol and the LDA: it's right in 17, 15 and 17 of 19 (mark 80%). That passes.", "Anatase's soft mode under strain, with no measurement on strained rutile, in r²SCAN+rVV10, PBEsol and the LDA: 3 changes are off by 113%, 121% and 62% of their mean size (mark 50%); the sign is right in 3, 3 and 3 of 3 (mark 100%). That misses.", "SrTiO₃'s permittivity between ±1 MV/cm at room temperature, from a fit that is probably extrapolated, and which of two directions in rutile a field lowers more, in r²SCAN+rVV10, PBEsol and the LDA: 1 value is off by 39%, 54% and 17%, or with signs 39%, 54% and 17% (mark 30%); the sign is right in 1, 1 and 1 of 1 (mark 100%). That misses.", "Undoped oxides' soft modes at room temperature, in r²SCAN+rVV10, PBEsol and the LDA: 11 values are off by a mean 17%, 27% and 15%, or with signs −14%, −27% and −9% (mark 15%). That misses.", "Lattice constants from rutile to RuO₂, IrO₂ and SnO₂, in r²SCAN+rVV10, PBEsol and the LDA: 6 changes are off by 10%, 17% and 16% of their mean size (mark 20%); the sign is right in 6, 6 and 6 of 6 (mark 100%). That passes.", "Undoped oxides' lattice constants at room temperature, in r²SCAN+rVV10, PBEsol and the LDA: 12 values are off by a mean 0.2%, 0.3% and 1.2%, or with signs −0.2%, −0.3% and −1.2% (mark 0.5%). That passes.", "Undoped oxides' optical permittivity, which for the first method is PBEsol's on its structure, in r²SCAN+rVV10, PBEsol and the LDA: 7 values are off by a mean 15%, 16% and 15%, or with signs 15%, 16% and 15% (mark 10%). That misses.", "Undoped oxides' gaps, mostly optical ones, in HSE06, the dielectric-dependent hybrid, r²SCAN+rVV10, PBEsol and the LDA: 18 values are off by a mean 8%, 6%, 29%, 42% and 40%, or with signs −2.6%, 3.0%, −29%, −42% and −40% (mark 10%); 11 changes are off by 38%, 20%, 38%, 48% and 43% of their mean size (mark 50%); the sign is right in 10, 11, 10, 9 and 10 of 11 (mark 80%). That passes.", "Undoped SrTiO₃ is slightly ferroelectric here in r²SCAN+rVV10 and PBEsol, but not in the LDA, so a change that undoes this can raise its permittivity. The real crystal isn't polar even when cold, because of its ions' quantum motion, which is left out here.", "A ferroelectric cell's permittivity is that of one frozen domain. So a dopant or strain that makes it more polar can lower it here, and yet raise it at room temperature, by bringing the Curie point nearer. No such permittivity has a check against measurements.", "A finer k-mesh moved a soft mode's force constant by up to 0.1 eV/Å² in rutile, anatase and SrTiO₃, which is about 3% of a permittivity of 100, and 30% of one of 1,000. Equivalent axes can differ by as much. Four cases were repeated whole on finer meshes, which moved their gaps by under 1%.", "In the first 63 repeats in Quantum ESPRESSO, with other potentials, PBEsol's 1/ε differed by a median 3%. Soft crystals differed more: KTaO₃'s permittivity was about 330 here and 2,500 there, and BaO's 109 and 75.", "A doped cell is one arrangement, and not an average over them. So the arrangement, and the cell's shape, can decide the sign of a change, and of a trend with the share.", "The learned potential slightly favours polar forms. Of the first 135 cells that were searched again from another seed, two ended lower, by 1 and 4 meV per formula unit. "], "doubts": ["Some of these results are doubtful; see the notes after them."], "static_permittivity_normal_to_the_film": {"r²SCAN+rVV10": 81.5, "PBEsol": 85.4, "LDA": 184}, "static_permittivity_along_a_b_c": {"r²SCAN+rVV10": [104, 104, 106], "PBEsol": [109, 109, 109], "LDA": [232, 232, 222]}, "mean_static_permittivity": {"r²SCAN+rVV10": 105, "PBEsol": 109, "LDA": 228}, "principal_static_permittivities": {"r²SCAN+rVV10": [58.7, 127, 129], "PBEsol": [62.0, 132, 133], "LDA": [132, 274, 279]}, "optical_permittivity_along_a_b_c": {"PBEsol on the r²SCAN+rVV10 structure": [6.09, 6.09, 6.09], "PBEsol": [6.09, 6.09, 6.09], "LDA": [6.33, 6.33, 6.32]}, "normal to the film": {"static_permittivity's_numerical_range": {"r²SCAN+rVV10": [78.6, 84.6], "PBEsol": [82.1, 89.1], "LDA": [170, 200]}, "permittivity_between_fields_of_±1_MV_per_cm": {"r²SCAN+rVV10": 332, "PBEsol": 341, "LDA": 293}, "polarisation_gained_in_each_field_uC_per_cm2": {"r²SCAN+rVV10": [52.96, 5.74], "PBEsol": [54.16, 6.0], "LDA": [42.22, 9.48]}, "energy_stored_in_each_field_J_per_cm3": {"r²SCAN+rVV10": [4.58, 2.66], "PBEsol": [4.86, 2.8], "LDA": [4.2, 4.08]}}, "soft_mode_along_a_b_c_per_cm": {"r²SCAN+rVV10": [143, 143, 101], "PBEsol": [135, 135, 91], "LDA": [83, 83, 83]}, "its_share_of_the_ions'_permittivity": {"r²SCAN+rVV10": [0.36, 0.36, 0.14], "PBEsol": [0.31, 0.31, 0.16], "LDA": [0.13, 0.13, 0.54]}, "the_cell's_lowest_and_highest_optical_vibration_per_cm": {"PBEsol": [91, 798]}, "gap_eV": {"r²SCAN+rVV10": 2.52, "PBEsol": 2.12, "LDA": 1.95, "HSE06": 3.63, "dielectric-dependent hybrid": 3.59}, "dielectric-dependent_hybrid's_share_of_exact_exchange": 0.164, "space_group": {"r²SCAN+rVV10": "Cc, with a polar distortion", "PBEsol": "Cc, with a polar distortion", "LDA": "Cc, with a polar distortion"}, "a_b_c_A": {"r²SCAN+rVV10": [3.951, 3.951, 3.95], "PBEsol": [3.942, 3.942, 3.941], "LDA": [3.901, 3.901, 3.901]}, "angles_deg": {"r²SCAN+rVV10": [90.1, 90.1, 90.0], "PBEsol": [90.1, 90.1, 90.0], "LDA": [90.0, 90.0, 90.0]}, "volume_per_formula_unit_A3": {"r²SCAN+rVV10": 61.67, "PBEsol": 61.24, "LDA": 59.38}, "mean_polar_shift_of_Ti_along_a_b_c_A": {"r²SCAN+rVV10": [-0.076, -0.076, 0.076], "PBEsol": [-0.077, -0.077, 0.077], "LDA": [-0.049, -0.049, 0.051]}, "polarisation_of_the_ions'_shifts_by_formal_charges_uC_per_cm2": {"r²SCAN+rVV10": 18.2, "PBEsol": 18.9, "LDA": 12.6}, "mean_angle_at_the_anions_that_join_octahedra_deg": {"r²SCAN+rVV10": 174.0, "PBEsol": 173.8, "LDA": 175.8}, "as_a_film": {"normal_along_a_b_c": [0.71, 0.71, 0.0], "mean_stress_in_the_plane_GPa": {"r²SCAN+rVV10": 0.1, "PBEsol": 0.1, "LDA": 0.0}, "energy_over_the_stress-free_cell_meV_per_formula_unit": {"r²SCAN+rVV10": -0.1, "PBEsol": -0.2, "LDA": -0.3}}, "what_explains_them_in_r²SCAN+rVV10": {"by_element": {"Sr": {"mean_bond_A": 2.764, "shortest_bond_A": 2.677, "coordination": 11.8, "largest_shift_A": 0.11, "mean_PBEsol_born_charge_along_a_b_c_e": [2.59, 2.59, 2.58]}, "Ba": {"mean_bond_A": 2.814, "shortest_bond_A": 2.743, "coordination": 11.9, "largest_shift_A": 0.07, "mean_PBEsol_born_charge_along_a_b_c_e": [2.77, 2.77, 2.78]}, "Ti": {"mean_bond_A": 1.955, "shortest_bond_A": 1.878, "coordination": 5.6, "largest_shift_A": 0.15, "mean_PBEsol_born_charge_along_a_b_c_e": [6.66, 6.66, 6.66]}, "O": {"largest_shift_A": 0.06, "mean_PBEsol_born_charge_along_a_b_c_e": [-3.11, -3.11, -3.11]}}, "framework's_bonds": {"ideal": 48, "lost": 0, "new": 0}, "valence_edge": {"over_the_mean_potential_at_the_oxygen_cores_eV": 122.14, "elements'_shares": {"O": 0.99}}, "conduction_edge": {"over_the_mean_potential_at_the_oxygen_cores_eV": 124.66, "elements'_shares": {"Ti": 0.91, "O": 0.07}}}, "changes": {"from": "perovskite SrTiO₃ with 4 Ba for Sr in 8 formula units, with its cations in a quasi-random order, stress-free", "1000 over the mean static permittivity": {"r²SCAN+rVV10": 0.4, "PBEsol": 0.6, "LDA": 1.1, "methods_agree_on_the_sign": "yes"}, "the gap, in eV": {"r²SCAN+rVV10": 0.03, "PBEsol": 0.02, "LDA": 0.03, "HSE06": 0.03, "dielectric-dependent hybrid": 0.03, "methods_agree_on_the_sign": "too close to tell"}}, "r²SCAN+rVV10_structure": {"cell_A": [[7.902, 0.002, -0.013], [0.002, 7.902, -0.013], [0.0, 0.0, 7.9]], "fractional_positions": {"Sr": "0.9964 0.9961 0.0041; 0.9961 0.9964 0.5041; 0.9960 0.4952 0.5046; 0.4952 0.9960 0.0046", "Ba": "0.9982 0.4980 0.0018; 0.4980 0.9982 0.5018; 0.4977 0.4979 0.0021; 0.4979 0.4977 0.5021", "Ti": "0.2409 0.2413 0.2561; 0.2413 0.2409 0.7561; 0.2406 0.7462 0.2568; 0.2408 0.7464 0.7560; 0.7464 0.2408 0.2560; 0.7462 0.2406 0.7568; 0.7464 0.7457 0.2568; 0.7457 0.7464 0.7568", "O": "0.2503 0.2467 0.9959; 0.0034 0.2480 0.2486; 0.2502 0.0035 0.2444; 0.2467 0.2503 0.4959; 0.0035 0.2502 0.7444; 0.2480 0.0034 0.7486; 0.2507 0.7586 0.9958; 0.0034 0.7586 0.2473; 0.2478 0.5048 0.2502; 0.2460 0.7552 0.4960; 0.0034 0.7566 0.7461; 0.2479 0.5049 0.7456; 0.7552 0.2460 0.9960; 0.5049 0.2479 0.2456; 0.7566 0.0034 0.2461; 0.7586 0.2507 0.4958; 0.5048 0.2478 0.7502; 0.7586 0.0034 0.7473; 0.7547 0.7590 0.9959; 0.5050 0.7561 0.2455; 0.7565 0.5048 0.2506; 0.7590 0.7547 0.4959; 0.5048 0.7565 0.7506; 0.7561 0.5050 0.7455"}}, "notes_on_the_results": {"doubts": ["The functionals differ more than twofold on the static permittivity normal to the film.", "The dopants have one of several orientations to the film, the same at every strain. In the stress-free cell, PBEsol's permittivity is 101 normal to this plane, and 86.8 to 154 over the planes that are equivalent without dopants or distortions.", "In r²SCAN+rVV10, PBEsol and the LDA a field of 1 MV/cm seems to switch the cell to another polarisation or form, which may even lie slightly lower, so the permittivity between the fields includes that jump, and may not be reversible.", "In r²SCAN+rVV10, PBEsol and the LDA the cell is polar, so its permittivity may be a frozen ferroelectric's, and far from that at room temperature."]}, "run_times": ["a search with the learned potential PET-MAD, 2 runs (40 atoms): 214 to 344 s each on 16 vCPUs (AMD EPYC).", "PBEsol relaxation in VASP, 8 runs (40 atoms): 302 to 1,208 s each on 32 vCPUs (AMD EPYC, Intel Xeon).", "PBEsol forces on displaced atoms in VASP, 14 runs (40 atoms): 1,300 to 3,931 s each on 32 vCPUs (AMD EPYC, Intel Xeon).", "r²SCAN+rVV10 relaxation in VASP, 2 runs (40 atoms): 1,382 to 1,795 s each on 32 vCPUs (AMD EPYC).", "PBEsol permittivity and Born charges by perturbation theory in VASP, 3 runs (40 atoms): 2,693 to 9,517 s each on 32 vCPUs (AMD EPYC, Intel Xeon).", "r²SCAN+rVV10 forces on displaced atoms in VASP, 14 runs (40 atoms): 705 to 2,103 s each on 32 vCPUs (AMD EPYC, Intel Xeon).", "r²SCAN+rVV10 relaxation under constant forces in VASP, 5 runs (40 atoms): 1,087 to 1,893 s each on 32 vCPUs (AMD EPYC, Intel Xeon).", "r²SCAN+rVV10 levels on a fine mesh in VASP (40 atoms): 925 s on 32 vCPUs (AMD EPYC).", "PBEsol relaxation under constant forces in VASP, 3 runs (40 atoms): 425 to 1,338 s each on 32 vCPUs (AMD EPYC, Intel Xeon).", "PBEsol levels on a fine mesh in VASP, 3 runs (40 atoms): 397 to 799 s each on 32 vCPUs (AMD EPYC, Intel Xeon).", "LDA relaxation in VASP, 2 runs (40 atoms): 586 to 1,263 s each on 32 vCPUs (AMD EPYC).", "LDA forces on displaced atoms in VASP, 2 runs (40 atoms): 1,481 to 1,559 s each on 32 vCPUs (AMD EPYC).", "LDA permittivity and Born charges by perturbation theory in VASP (40 atoms): 2,118 s on 32 vCPUs (AMD EPYC).", "LDA relaxation under constant forces in VASP, 3 runs (40 atoms): 295 to 1,233 s each on 32 vCPUs (AMD EPYC, Intel Xeon).", "LDA levels on a fine mesh in VASP (40 atoms): 438 s on 32 vCPUs (AMD EPYC).", "HSE06 single point in VASP, 2 runs (40 atoms): 1,216 to 1,319 s each on 32 vCPUs (AMD EPYC).", "dielectric-dependent hybrid single point in VASP (40 atoms): 935 s on 32 vCPUs (AMD EPYC)."]}